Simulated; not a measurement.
{"formula": "Cr3P", "space_group": "I-4", "property": "relaxed structure and formation energy", "method": {"name": "r²SCAN", "program": "dft", "known_error": "On magnetic metals in our tests, it missed measured formation enthalpies by 0.08 eV per atom and volumes by 2% on average. Its competing phases and elements may have used any of our builds. Put on one zero, their energies agreed within 0.13 meV per atom in nine of ten, but about one magnetic run in fifty ended in another state."}, "notes": ["A learned potential took the relaxation's first steps, and DFT finished it. No distortion of lower symmetry was looked for, except any that an order of spins or orbitals brings, so the crystal may be unstable against one.", "The hull is built from a list of measured and predicted phases of these elements, in the same method. Most of those were relaxed by a learned potential and then loosely by DFT, which in a few left the potential's cell as it was.", "In our tests the cohesive energies of 22 transition metals missed by 0.4 eV per atom on average, and a compound carries its elements' errors in proportion.", "A label such as Cr1 counts that element's sites, in the structure's order.", "The formation energy is relative to antiferromagnetic bcc Cr and black P (measured enthalpies usually start from red P or else from white P, which lies higher).", "r²SCAN puts the magnetic metals Cr, Fe and Co too low in energy beside many of their compounds, so one that has been made can seem unstable, most of all where that element is among its competing phases. In our tests, the formation energies of CoSb, Co₂P, Zr₂Co, HfCo₂, FeGe, FeSi and Cr₃Si lay about 0.1 to 0.2 eV per atom above measured ones, but those of Pt's alloys with Cr or Fe (CrPt₃, FePt, FePt₃ and Fe₃Pt) lay about as far below.", "A non-collinear magnetic order, of which none was calculated, may be lower.", "r²SCAN can give a metal moments that are too large, or that the real one lacks, and can choose the wrong order.", "r²SCAN's large moments on Cr made several metals' volumes over 5% too large in our tests."], "caution": "Some of these results are doubtful; see the notes after them.", "structure": {"cell": {"a": 9.484, "c": 4.594}, "sites": [["Cr", "8g", 0.0325, 0.1378, 0.259], ["Cr", "8g", 0.0782, 0.6071, 0.4944], ["Cr", "8g", 0.1666, 0.7157, 0.0235], ["P", "8g", 0.0482, 0.2027, 0.7572]], "relaxed_in": "r²SCAN", "before_relaxation": {"source": "a calculated one from the Materials Project", "space_group": "I-4", "cell": {"a": 9.037, "c": 4.45}, "sites": [["Cr", "8g", 0.0281, 0.1414, 0.2493], ["Cr", "8g", 0.0755, 0.6005, 0.4863], ["Cr", "8g", 0.1662, 0.7226, 0.0224], ["P", "8g", 0.044, 0.2104, 0.7449]]}}, "values": {"formation_energy_eV_per_atom": -0.255, "energy_above_hull_meV_per_atom": 49, "cohesive_energy_eV_per_atom": 3.72, "band_gap_eV": 0.0, "states_at_fermi_level_per_eV_per_atom": 0.24, "unenhanced_sommerfeld_coefficient_mJ_per_K2_per_mol_of_atoms": 0.56, "density_g_per_cm3": 6.01, "volume_Å3_per_atom": 12.91, "magnetic_order": "antiferromagnetic", "kind_of_order_is_decided_in_this_method": true, "net_moment_μB_per_formula_unit": 0.0, "dimensions_of_bonding": 3, "is_polar": false, "nearest_neighbours_Å": {"Cr–P": 2.38}, "neighbours": {"Cr1": "4 P (1 at 2.38 and 3 at 2.39 Å) and 10 Cr at 2.58 to 3.04 Å", "Cr2": "2 P at 2.44 and 2.48 Å and 12 Cr at 2.52 to 3.02 Å", "Cr3": "3 P (1 at 2.39, 1 at 2.48 and 1 at 2.50 Å) and 10 Cr at 2.54 to 2.95 Å", "P": "9 Cr at 2.38 to 2.50 Å"}, "lowest_mixture_of_other_formulas": [{"formula": "Cr2P", "space_group": "P-62m", "share_of_atoms": 0.75, "formation_energy_eV_per_atom": -0.406, "structure_is_from": "the Materials Project"}, {"formula": "Cr", "share_of_atoms": 0.25}], "energy_above_that_mixture_meV_per_atom": 49}, "measured": ["The measured enthalpy of formation is −0.477 ± 0.017 eV per atom, at 298 K, from vapour pressures by Knudsen effusion, taken here to be of the form with space group I-4 (quoted by You et al., Metals, 2024). Measured enthalpies take phosphorus as white or red, and white lies well above the black form that is calculated.", "A measured enthalpy of formation is usually for about 298 K, and from the elements in their standard states. It includes zero-point motion and the heat that the compound and its elements take up from 0 K, which a calculated formation energy leaves out.", "Measured: density 6.2 g/cm³ (tetragonal).", "Measured: density 6.1 g/cm³ (tetragonal).", "Measured: formation enthalpy -184 kJ/mol (give or take 0.017, at 298 K, from vapour pressures by Knudsen effusion).", "Measured: formation enthalpy -0.477 eV per atom (give or take 0.017, at 298 K, from vapour pressures by Knudsen effusion).", "Measured: formation enthalpy -184.2 kJ/mol (powder, 298.15 K, Knudsen effusion and DSC)."], "notes_on_the_results": {"notes": ["The states at the Fermi level are averaged over about 0.1 eV. Its bands overlap so little that this average may be what gives it most of them, so they and the Sommerfeld coefficient are only rough.", "Through its 4 P, Cr1 shares edges with 7 Cr, and corners with 18 Cr (Cr–P–Cr 70 to 149°). Through its 2 P, Cr2 shares an edge with 1 Cr, and corners with 14 Cr (Cr–P–Cr 71 to 147°). Through its 3 P, Cr3 shares edges with 3 Cr, and corners with 18 Cr (Cr–P–Cr 70 to 145°).", "Another structure of this formula, one built by analogy with a form of V₃P, in space group P4_2/n, lies 5 meV per atom below the crystal, which counts as a tie, and its volume is about 3% larger.", "In its magnetic order, a distortion shifts atoms by up to 0.04 Å, which is averaged out in the structure that is given.", "It has no gap, as the valence and conduction bands overlap, by at least 0.09 eV."]}, "run_times": {"relaxation_and_ground_state": ["r²SCAN single point, 2 runs (16 atoms, 45 k-points, spin-polarised): 95 s to 6.7 min each on 4 vCPUs (AMD EPYC).", "r²SCAN single point, 20 runs (spin-polarised, light settings): from 89 s (32 atoms, 160 k-points) to 11 min (16 atoms, 320 k-points) on 16 vCPUs (AMD EPYC), summing to 95 min.", "r²SCAN single point, 54 runs (spin-polarised, light settings): from 3.3 min (16 atoms, 320 k-points) to 25 min (32 atoms, 180 k-points) on 32 vCPUs (AMD EPYC), summing to 5.0 h.", "r²SCAN relaxation, 6 runs: from 19 s (16 atoms, 192 k-points, 7 steps) to 3.7 min (32 atoms, 120 k-points, spin-polarised, 9 steps) on 16 vCPUs (AMD EPYC), summing to 11 min.", "r²SCAN single point, 2 runs (16 atoms, light settings): 24 s (360 k-points) and 29 s (320 k-points) on 4 vCPUs (AMD EPYC).", "r²SCAN single point, 22 runs: from 11 s (16 atoms, 320 k-points, spin-polarised, light settings) to 1.7 min (16 atoms, 450 k-points, spin-polarised) on 16 vCPUs (AMD EPYC), summing to 13 min.", "r²SCAN single point, with its SCF unconverged, 44 runs (spin-polarised, light settings): from 6.4 min to 16 min (both of those: 16 atoms, 320 k-points) on 16 vCPUs (AMD EPYC), summing to 7.3 h.", "r²SCAN single point with band energies, 4 runs (16 atoms, 450 k-points, spin-polarised): from 1.7 min (bands at 15 k-points) to 2.6 min (bands at 285 k-points) on 16 vCPUs (AMD EPYC), summing to 8.7 min.", "Together these used 310 vCPU-hours."]}}